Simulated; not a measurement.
{"formula": "HoIrF7", "space_group": "P2_1", "property": "band gap", "method": {"name": "HSE06, without phonons or spin–orbit coupling", "program": "our DFT code", "known_error": "In our one test on a magnet of a 4d or 5d metal HSE06's gap was about 2 eV wider than the measured one, and in 44 magnetic insulators of 3d metals it missed by 0.7 eV on average."}, "notes": ["Real 4f levels can lie within the gap, and absorb light below it.", "Spin–orbit coupling, which is left out, may change this gap.", "An atomic sphere holds only a third to three quarters of a 4d or 5d ion's spin.", "Coordinates of k are in the reciprocal axes of the conventional cell.", "The remaining notes are on the crystal's structure and ground state.", "Ho is calculated as trivalent, with its 4f electrons held in the core, so their moment and levels are left out. Its PAW file is pslibrary's, regenerated with an added f projector that was set by agreement with VASP.", "The ground state's values with spin–orbit coupling are our DFT code's without it, plus the changes that VASP finds in r²SCAN, since our DFT code can't add it with our PAW files that hold 4f electrons in the core.", "The magnetic orders were compared without spin–orbit coupling, which is strong on Ir, and can change which is lowest.", "r²SCAN can choose the wrong magnetic order, or give one to a crystal that really has none."], "caution": "The crystal's structure or ground state is in some doubt; see the notes after the results.", "values": {"band_gap_eV": 2.19, "gap_type": "direct", "valence_top_at": "zone-boundary point k = (0.5, 0, 0)", "conduction_bottom_at": "zone-boundary point k = (0.5, 0, 0)", "least_direct_gap_eV": 2.19, "band_gap_with_spin_orbit_eV": null, "sizes_of_the_largest_moments_within_atomic_spheres_μB": {"Ir": 0.53}}, "structure": {"cell": {"a": 5.802, "b": 5.531, "c": 8.075, "beta": 103.28}, "sites": [["Ho", "2a", 0.1499, 0, 0.19], ["Ir", "2a", 0.3187, 0.9881, 0.7252], ["F", "2a", 0.0592, 0.2985, 0.0154], ["F", "2a", 0.1254, 0.2749, 0.7082], ["F", "2a", 0.0364, 0.778, 0.6876], ["F", "2a", 0.2849, 0.988, 0.4829], ["F", "2a", 0.3676, 0.9752, 0.968], ["F", "2a", 0.4933, 0.2003, 0.2649], ["F", "2a", 0.3894, 0.686, 0.2442]], "relaxed_in": "r²SCAN", "starting_structure": "a guess, made by putting other elements into another crystal's structure, and relaxing or resizing it with learned potentials"}, "ground_state": {"method": "r²SCAN", "program": "our DFT code", "energy_above_hull_meV_per_atom": 0, "band_gap_eV": 0.57, "band_gap_with_spin_orbit_eV": 0.59, "magnetic_order_without_4f_moments": "ferromagnetic", "kind_of_order_is_decided_in_this_method": false}, "notes_on_the_results": {"notes": ["Both edges belong to the minority spin.", "HSE06 with spin–orbit coupling isn't set up here for magnets. The change that the coupling makes in VASP's r²SCAN would leave a gap of 2.20 eV, but what it does to this partly filled shell there needn't hold in HSE06.", "The remaining notes are on the crystal's structure and ground state.", "The crystal's relaxation moved far from the starting structure.", "The magnetic order is undecided, since the lowest states are too close to rank with confidence.", "The gap depends on the order: in r²SCAN and on the same k-points, another state, with opposed spins and no net moment, has a gap that is 0.06 eV wider.", "Spin–orbit coupling takes the ground state's largest spin moment from 0.51 to 0.30 μB, as VASP has it in r²SCAN."]}, "run_times": {"this_property": ["Our DFT code, HSE06 single point with band energies (18 atoms, 36 k-points, bands at 7 k-points, spin-polarised): 6.7 min on 16 vCPUs (Intel Xeon)."]}}